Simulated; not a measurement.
{"material": "amorphous Si₃N₄ on AlGaAs₂", "family": "amorphous insulators on silicon, germanium and other cubic channels", "design": {"channel": "AlGaAs2", "host": "Si", "guest": null, "share": 0.1, "nitrogen": 1}, "what": "one periodic stack of amorphous Si₃N₄ and AlGaAs₂(001), with two interfaces", "formula": "Al24Ga24As40N108Si75", "method": "A stack is periodic, with two abrupt interfaces on AlGaAs₂(001), and has no native oxide, interlayer, hydrogen or fixed charge. Both of the channel's faces end in Al and Ga. The insulator has just enough extra anions to take the electrons of the faces' cut bonds. The channel is an unstrained, ordered cell of eight atoms, and not a random alloy. The insulator was melted and quenched between the faces by the learned potential PET-MAD, with every mass set to 25 u, under restraints that keep the channel whole, its back bonds free of anions, the anions apart and the film unpolarised. Then r²SCAN relaxed it for up to about eight steps at one k-point, with the channel's inner planes held, and lined up the two sides by the potentials at their atoms. The insulator's edges are medians over 4 cells of the glass alone, which PET-MAD quenched and r²SCAN relaxed. They are from PBE0 with 1/ε∞ of exact exchange, in one snapshot of PET-MAD's zero-point and 300 K vibrations. The channel's edges are HSE06's at r²SCAN's lattice, with the valence edge raised as spin–orbit coupling raises r²SCAN's. The code is our DFT code, but for the channel's lattice and spin–orbit shift and the glass's ε∞, which are VASP's.", "check_against_measurements": {"summary": "This method failed its check, against internal photoemission from one group on 12 channels and photoemission from seven groups on silicon. Between channels, a change in the insulator's conduction edge over the channel's valence edge was 0.68 eV off (root mean square), where 0.5 was allowed and predicting no change gives 0.70. A change of insulator was 0.69 eV off for electrons, against 0.64, and 0.87 for holes, against 0.92. Without silica, both were about twice as far off as predicting no change. Against internal photoemission, the conduction edges of insulators other than silica lay 0.5 eV too low on silicon, on average, and 0.5 eV too high on germanium. Barriers for holes were 0.7 eV too high on average, and Al₂O₃'s and HfO₂'s on silicon 0.9 to 2.3 eV too high. Nine of the alloy channels weren't compared, SiGe among them. The channel's gap, which the barrier for electrons subtracts, is unchecked, as are the density, the permittivity and the bonds.", "properties": {}}, "caveats": ["The potential feels no long-range field, and it sets where the ions near the interface end up, and so the interface's dipole. Melting eight pairs again in r²SCAN moved their mean barriers by up to 0.7 eV, and the standard errors leave that out.", "A stack has a gap if r²SCAN gives it over 0.3 eV at its one k-point. The others are averaged in, and the mean is unsound if they are the majority.", "By our own rule, a cell is partly crystallised if its cations' strongest Bragg peak is over half a perfect crystal's. Glassy ones have 0.15 to 0.4 of it, and some lie between.", "The hybrid's gaps of these glasses can miss those of real films by about 2 eV either way. Silica's is 9.9 eV against a measured 8.9 (Afanas'ev and Stesmans, 2000)."], "this_stack": {"electron_barrier_ev": 0.201, "hole_barrier_ev": 2.718, "r2scan_gap_at_one_k_point_ev": 1.139}, "mean_of_all_stacks": {"electron_barrier_ev": null, "hole_barrier_ev": null, "percent_with_a_gap": 30.0}, "partly_crystallised": false, "strongest_bragg_peak_of_the_cations": 0.124, "mean_atom_of_the_channel_faces": {"bonds_to_insulator_anions": 1.938, "bonds_to_insulator_cations": 0.375, "bonds_along_the_face": 0.0, "share_with_under_four_bonds": 0.188}, "largest_force_left_ev_angstrom": 0.095, "quench_ps": 13.8, "structure_from_learned_potential": {"lattice_angstrom": [[11.347, 0.0, 0.0], [0.0, 11.347, 0.0], [0.0, 0.0, 32.773]], "sites_fractional": [["Al", 0.9766, 0.9909, 0.4364], ["Ga", 0.277, 0.2817, 0.4184], ["Al", 0.0075, 0.4907, 0.4296], ["Ga", 0.2617, 0.7108, 0.4384], ["Al", 0.5642, 0.0356, 0.4495], ["Ga", 0.7788, 0.2361, 0.4213], ["Al", 0.5058, 0.4757, 0.4322], ["Ga", 0.7862, 0.7725, 0.4368], ["As", 0.1274, 0.3829, 0.3783], ["As", 0.3973, 0.1181, 0.3964], ["As", 0.135, 0.8693, 0.3999], ["As", 0.395, 0.6248, 0.3878], ["As", 0.6424, 0.3734, 0.3881], ["As", 0.8914, 0.1068, 0.3807], ["As", 0.6308, 0.8804, 0.3981], ["As", 0.8876, 0.6318, 0.3891], ["Al", 0.0025, 0.2507, 0.3423], ["Ga", 0.2572, 0.9979, 0.352], ["Al", 0.0119, 0.7565, 0.3479], ["Ga", 0.2618, 0.5112, 0.3437], ["Al", 0.5044, 0.2499, 0.3476], ["Ga", 0.7452, 0.9936, 0.3458], ["Al", 0.5078, 0.7618, 0.348], ["Ga", 0.7574, 0.5088, 0.3463], ["As", 0.1246, 0.125, 0.303], ["As", 0.3754, 0.375, 0.303], ["As", 0.1246, 0.625, 0.303], ["As", 0.3754, 0.875, 0.303], ["As", 0.6246, 0.125, 0.303], ["As", 0.8754, 0.375, 0.303], ["As", 0.6246, 0.625, 0.303], ["As", 0.8754, 0.875, 0.303], ["Al", 0.0, 0.0, 0.2597], ["Ga", 0.25, 0.25, 0.2597], ["Al", 0.0, 0.5, 0.2597], ["Ga", 0.25, 0.75, 0.2597], ["Al", 0.5, 0.0, 0.2597], ["Ga", 0.75, 0.25, 0.2597], ["Al", 0.5, 0.5, 0.2597], ["Ga", 0.75, 0.75, 0.2597], ["As", 0.1246, 0.375, 0.2164], ["As", 0.3754, 0.125, 0.2164], ["As", 0.1246, 0.875, 0.2164], ["As", 0.3754, 0.625, 0.2164], ["As", 0.6246, 0.375, 0.2164], ["As", 0.8754, 0.125, 0.2164], ["As", 0.6246, 0.875, 0.2164], ["As", 0.8754, 0.625, 0.2164], ["Al", 0.0, 0.25, 0.1731], ["Ga", 0.25, 0.0, 0.1731], ["Al", 0.0, 0.75, 0.1731], ["Ga", 0.25, 0.5, 0.1731], ["Al", 0.5, 0.25, 0.1731], ["Ga", 0.75, 0.0, 0.1731], ["Al", 0.5, 0.75, 0.1731], ["Ga", 0.75, 0.5, 0.1731], ["As", 0.1246, 0.125, 0.1298], ["As", 0.3754, 0.375, 0.1298], ["As", 0.1246, 0.625, 0.1298], ["As", 0.3754, 0.875, 0.1298], ["As", 0.6246, 0.125, 0.1298], ["As", 0.8754, 0.375, 0.1298], ["As", 0.6246, 0.625, 0.1298], ["As", 0.8754, 0.875, 0.1298], ["Al", 0.9953, 0.0052, 0.087], ["Ga", 0.2435, 0.256, 0.0856], ["Al", 0.0002, 0.505, 0.0855], ["Ga", 0.2427, 0.7524, 0.0825], ["Al", 0.4966, 0.0041, 0.0874], ["Ga", 0.742, 0.262, 0.0882], ["Al", 0.4943, 0.512, 0.0854], ["Ga", 0.7589, 0.7446, 0.0855], ["As", 0.1021, 0.3684, 0.0428], ["As", 0.3908, 0.1429, 0.0442], ["As", 0.1017, 0.8802, 0.0402], ["As", 0.3793, 0.6405, 0.0367], ["As", 0.6267, 0.3918, 0.0448], ["As", 0.8906, 0.1581, 0.0467], ["As", 0.6288, 0.8746, 0.047], ["As", 0.8977, 0.6417, 0.0369], ["Al", 0.961, 0.2303, 0.9773], ["Ga", 0.2659, 0.9958, 0.0166], ["Al", 0.9813, 0.7809, 0.9751], ["Ga", 0.2677, 0.469, 0.0156], ["Al", 0.4879, 0.3019, 0.9958], ["Ga", 0.7342, 0.0463, 0.0221], ["Al", 0.4329, 0.7775, 0.968], ["Ga", 0.7787, 0.5005, 0.0015], ["Si", 0.6929, 0.9872, 0.6938], ["Si", 0.5458, 0.4947, 0.6952], ["N", 0.9296, 0.5238, 0.4868], ["N", 0.8028, 0.135, 0.5384], ["N", 0.5353, 0.6165, 0.8949], ["N", 0.6369, 0.1158, 0.6689], ["N", 0.4171, 0.7774, 0.8436], ["N", 0.3457, 0.0895, 0.5624], ["Si", 0.5873, 0.4741, 0.7875], ["Si", 0.0819, 0.0991, 0.926], ["Si", 0.6565, 0.4852, 0.5221], ["N", 0.5942, 0.0151, 0.5843], ["N", 0.6407, 0.4787, 0.7372], ["N", 0.3362, 0.0671, 0.7146], ["N", 0.3892, 0.4887, 0.7029], ["Si", 0.8866, 0.6597, 0.8846], ["N", 0.0717, 0.879, 0.6756], ["N", 0.1666, 0.8643, 0.8435], ["N", 0.8563, 0.3054, 0.6737], ["N", 0.6, 0.4435, 0.5693], ["N", 0.9957, 0.5156, 0.7687], ["N", 0.0859, 0.6412, 0.7073], ["Si", 0.347, 0.3135, 0.7956], ["Si", 0.3078, 0.0648, 0.7645], ["N", 0.1848, 0.3115, 0.4696], ["N", 0.608, 0.8945, 0.6639], ["N", 0.6915, 0.0191, 0.9673], ["N", 0.1484, 0.5697, 0.4649], ["Si", 0.5598, 0.2961, 0.5769], ["N", 0.9258, 0.3308, 0.4454], ["N", 0.1832, 0.6925, 0.6275], ["Si", 0.2551, 0.4937, 0.5587], ["N", 0.338, 0.7489, 0.922], ["N", 0.237, 0.4036, 0.7693], ["N", 0.7421, 0.3622, 0.5071], ["Si", 0.4449, 0.6061, 0.5038], ["N", 0.01, 0.3653, 0.8356], ["N", 0.9499, 0.2956, 0.5976], ["N", 0.4476, 0.4223, 0.7801], ["Si", 0.8395, 0.6456, 0.635], ["Si", 0.4201, 0.7151, 0.5813], ["N", 0.8429, 0.8607, 0.9624], ["Si", 0.332, 0.9565, 0.6845], ["Si", 0.1324, 0.5112, 0.6816], ["N", 0.054, 0.4872, 0.636], ["Si", 0.7524, 0.6794, 0.8053], ["N", 0.8454, 0.9701, 0.6964], ["Si", 0.7296, 0.3459, 0.8464], ["N", 0.7607, 0.9876, 0.8866], ["Si", 0.0669, 0.2835, 0.5634], ["Si", 0.9779, 0.0011, 0.6744], ["Si", 0.7876, 0.8479, 0.8685], ["Si", 0.9238, 0.4868, 0.8143], ["N", 0.8222, 0.5009, 0.615], ["N", 0.0766, 0.1357, 0.5586], ["Si", 0.5893, 0.744, 0.6514], ["N", 0.7616, 0.8558, 0.5459], ["Si", 0.6935, 0.2129, 0.5061], ["Si", 0.9718, 0.0995, 0.5205], ["N", 0.2132, 0.3367, 0.5703], ["N", 0.9943, 0.265, 0.762], ["N", 0.4378, 0.283, 0.6032], ["N", 0.8088, 0.6669, 0.7563], ["N", 0.8499, 0.6084, 0.6872], ["N", 0.4479, 0.3842, 0.8999], ["N", 0.9602, 0.7212, 0.513], ["Si", 0.2487, 0.2851, 0.9485], ["N", 0.4009, 0.1676, 0.7875], ["Si", 0.8194, 0.003, 0.9378], ["N", 0.3234, 0.8928, 0.979], ["N", 0.1524, 0.9673, 0.9166], ["N", 0.1125, 0.5594, 0.5547], ["N", 0.8108, 0.3915, 0.8036], ["Si", 0.3114, 0.4115, 0.8784], ["N", 0.3384, 0.3558, 0.9829], ["N", 0.3911, 0.9815, 0.6364], ["N", 0.3648, 0.8475, 0.5618], ["N", 0.1248, 0.2029, 0.9631], ["Si", 0.8995, 0.2679, 0.8094], ["Si", 0.9781, 0.2693, 0.7046], ["N", 0.1937, 0.3883, 0.9098], ["N", 0.3073, 0.9102, 0.7843], ["Si", 0.6961, 0.2606, 0.6611], ["N", 0.3444, 0.5811, 0.5883], ["Si", 0.5086, 0.4876, 0.8706], ["N", 0.6172, 0.4008, 0.6591], ["N", 0.9736, 0.9588, 0.5398], ["N", 0.5922, 0.0201, 0.8212], ["Si", 0.0729, 0.6068, 0.6038], ["N", 0.677, 0.1521, 0.4603], ["Si", 0.3201, 0.6317, 0.6382], ["Si", 0.2302, 0.8457, 0.9415], ["N", 0.5573, 0.172, 0.8716], ["Si", 0.5489, 0.0122, 0.636], ["Si", 0.7013, 0.3756, 0.9417], ["N", 0.1595, 0.0644, 0.7793], ["N", 0.7802, 0.1998, 0.836], ["N", 0.6895, 0.9704, 0.7464], ["N", 0.993, 0.3062, 0.5183], ["Si", 0.3085, 0.9601, 0.5907], ["Si", 0.9246, 0.4017, 0.6342], ["Si", 0.0479, 0.0059, 0.5823], ["Si", 0.8973, 0.8575, 0.5135], ["N", 0.0184, 0.1116, 0.472], ["N", 0.3443, 0.1896, 0.9205], ["N", 0.9672, 0.7149, 0.6137], ["N", 0.7703, 0.3746, 0.8949], ["Si", 0.8368, 0.9797, 0.7487], ["N", 0.6021, 0.4157, 0.8363], ["N", 0.53, 0.7136, 0.5437], ["Si", 0.8853, 0.3829, 0.4933], ["N", 0.8599, 0.6091, 0.8347], ["Si", 0.2558, 0.447, 0.4716], ["Si", 0.0369, 0.1129, 0.7567], ["N", 0.9337, 0.0991, 0.9406], ["N", 0.7009, 0.7071, 0.6148], ["Si", 0.3693, 0.8022, 0.7511], ["N", 0.9215, 0.048, 0.7799], ["Si", 0.0753, 0.8529, 0.889], ["N", 0.3668, 0.6565, 0.7685], ["Si", 0.3243, 0.2345, 0.5787], ["Si", 0.6861, 0.0917, 0.8567], ["Si", 0.4899, 0.2457, 0.9119], ["N", 0.9494, 0.0148, 0.6223], ["Si", 0.0477, 0.2587, 0.47], ["N", 0.5003, 0.9738, 0.5024], ["N", 0.3005, 0.2918, 0.8443], ["Si", 0.1308, 0.789, 0.7144], ["N", 0.3311, 0.5017, 0.5145], ["Si", 0.3984, 0.6753, 0.8829], ["N", 0.564, 0.206, 0.5344], ["N", 0.6816, 0.5253, 0.9541], ["Si", 0.7463, 0.9934, 0.5693], ["N", 0.2927, 0.819, 0.7047], ["Si", 0.4422, 0.8378, 0.5156], ["Si", 0.3486, 0.5078, 0.7547], ["N", 0.603, 0.6414, 0.6889], ["N", 0.9424, 0.5585, 0.9148], ["N", 0.0746, 0.8277, 0.7589], ["Si", 0.4977, 0.0688, 0.5445], ["Si", 0.6247, 0.909, 0.7888], ["Si", 0.4822, 0.7075, 0.8015], ["N", 0.1157, 0.1741, 0.8802], ["Si", 0.6932, 0.8653, 0.9764], ["N", 0.5943, 0.7672, 0.9578], ["N", 0.5577, 0.5249, 0.4846], ["Si", 0.8361, 0.6444, 0.4938], ["N", 0.7309, 0.8275, 0.8178], ["Si", 0.6864, 0.4384, 0.6128], ["Si", 0.146, 0.909, 0.7926], ["N", 0.5885, 0.2756, 0.9514], ["N", 0.1611, 0.9255, 0.6004], ["Si", 0.9457, 0.6203, 0.7325], ["N", 0.938, 0.8096, 0.8735], ["N", 0.872, 0.9, 0.4644], ["N", 0.5146, 0.8236, 0.7681], ["N", 0.3479, 0.0378, 0.8542], ["Si", 0.0893, 0.3976, 0.759], ["Si", 0.2693, 0.1607, 0.8742], ["N", 0.3847, 0.7335, 0.4832], ["N", 0.0812, 0.3849, 0.7054], ["N", 0.3613, 0.4146, 0.4376], ["N", 0.8494, 0.3627, 0.9672], ["N", 0.0978, 0.7685, 0.9357], ["N", 0.2918, 0.5309, 0.675], ["Si", 0.6875, 0.7248, 0.561], ["Si", 0.7239, 0.6032, 0.7188], ["Si", 0.9069, 0.4165, 0.9184], ["Si", 0.6469, 0.653, 0.927], ["Si", 0.3184, 0.8941, 0.8393], ["Si", 0.0535, 0.6026, 0.5076], ["N", 0.8349, 0.0574, 0.6091], ["N", 0.7055, 0.2751, 0.6061], ["N", 0.0274, 0.1239, 0.7023], ["N", 0.606, 0.6223, 0.803], ["N", 0.7504, 0.7203, 0.8959], ["Si", 0.4716, 0.1057, 0.8323], ["N", 0.4479, 0.7205, 0.6327], ["Si", 0.09, 0.8107, 0.6299], ["N", 0.3607, 0.5425, 0.857], ["Si", 0.8326, 0.2007, 0.5884], ["Si", 0.0686, 0.3247, 0.885], ["N", 0.7433, 0.6076, 0.5335]]}, "structure_after_r2scan": {"lattice_angstrom": [[11.347, 0.0, 0.0], [0.0, 11.347, 0.0], [0.0, 0.0, 32.773]], "sites_fractional": [["Al", 0.968, 0.9792, 0.4367], ["Ga", 0.2687, 0.2702, 0.4185], ["Al", 0.999, 0.479, 0.4304], ["Ga", 0.2512, 0.7035, 0.4373], ["Al", 0.5507, 0.0236, 0.4485], ["Ga", 0.7667, 0.2248, 0.4208], ["Al", 0.4931, 0.4665, 0.4316], ["Ga", 0.7783, 0.7615, 0.4361], ["As", 0.1216, 0.3755, 0.379], ["As", 0.3925, 0.1113, 0.3964], ["As", 0.1296, 0.8637, 0.4004], ["As", 0.3879, 0.6181, 0.388], ["As", 0.6372, 0.3688, 0.3889], ["As", 0.8856, 0.0989, 0.3813], ["As", 0.6248, 0.8712, 0.3981], ["As", 0.885, 0.624, 0.3897], ["Al", 0.9963, 0.2449, 0.3424], ["Ga", 0.2533, 0.9947, 0.3508], ["Al", 0.0075, 0.7519, 0.3477], ["Ga", 0.2552, 0.5048, 0.3435], ["Al", 0.5004, 0.246, 0.3474], ["Ga", 0.7396, 0.9878, 0.3452], ["Al", 0.5022, 0.7559, 0.3477], ["Ga", 0.7534, 0.504, 0.3459], ["As", 0.1246, 0.125, 0.303], ["As", 0.3754, 0.375, 0.303], ["As", 0.1246, 0.625, 0.303], ["As", 0.3754, 0.875, 0.303], ["As", 0.6246, 0.125, 0.303], ["As", 0.8754, 0.375, 0.303], ["As", 0.6246, 0.625, 0.303], ["As", 0.8754, 0.875, 0.303], ["Al", 0.0, 0.0, 0.2597], ["Ga", 0.25, 0.25, 0.2597], ["Al", 0.0, 0.5, 0.2597], ["Ga", 0.25, 0.75, 0.2597], ["Al", 0.5, 0.0, 0.2597], ["Ga", 0.75, 0.25, 0.2597], ["Al", 0.5, 0.5, 0.2597], ["Ga", 0.75, 0.75, 0.2597], ["As", 0.1246, 0.375, 0.2164], ["As", 0.3754, 0.125, 0.2164], ["As", 0.1246, 0.875, 0.2164], ["As", 0.3754, 0.625, 0.2164], ["As", 0.6246, 0.375, 0.2164], ["As", 0.8754, 0.125, 0.2164], ["As", 0.6246, 0.875, 0.2164], ["As", 0.8754, 0.625, 0.2164], ["Al", 0.0, 0.25, 0.1731], ["Ga", 0.25, 0.0, 0.1731], ["Al", 0.0, 0.75, 0.1731], ["Ga", 0.25, 0.5, 0.1731], ["Al", 0.5, 0.25, 0.1731], ["Ga", 0.75, 0.0, 0.1731], ["Al", 0.5, 0.75, 0.1731], ["Ga", 0.75, 0.5, 0.1731], ["As", 0.1246, 0.125, 0.1298], ["As", 0.3754, 0.375, 0.1298], ["As", 0.1246, 0.625, 0.1298], ["As", 0.3754, 0.875, 0.1298], ["As", 0.6246, 0.125, 0.1298], ["As", 0.8754, 0.375, 0.1298], ["As", 0.6246, 0.625, 0.1298], ["As", 0.8754, 0.875, 0.1298], ["Al", 0.9933, 0.005, 0.0868], ["Ga", 0.2413, 0.2565, 0.086], ["Al", 0.9984, 0.5048, 0.0853], ["Ga", 0.2399, 0.7522, 0.0824], ["Al", 0.4948, 0.0042, 0.0875], ["Ga", 0.7399, 0.2618, 0.0883], ["Al", 0.4923, 0.512, 0.0851], ["Ga", 0.7577, 0.7443, 0.0858], ["As", 0.0946, 0.3623, 0.0435], ["As", 0.3814, 0.1367, 0.044], ["As", 0.0915, 0.8723, 0.0406], ["As", 0.3717, 0.6359, 0.036], ["As", 0.6162, 0.3836, 0.0446], ["As", 0.8807, 0.1518, 0.046], ["As", 0.6188, 0.8655, 0.048], ["As", 0.8869, 0.6354, 0.0361], ["Al", 0.9418, 0.2202, 0.9769], ["Ga", 0.2528, 0.9903, 0.0166], ["Al", 0.9609, 0.7696, 0.9756], ["Ga", 0.2577, 0.4635, 0.0154], ["Al", 0.4723, 0.29, 0.9964], ["Ga", 0.7229, 0.038, 0.0224], ["Al", 0.4144, 0.7681, 0.9686], ["Ga", 0.7632, 0.4929, 0.0021], ["Si", 0.6725, 0.9696, 0.6937], ["Si", 0.5262, 0.4777, 0.6957], ["N", 0.9123, 0.5111, 0.488], ["N", 0.7853, 0.1212, 0.5387], ["N", 0.5142, 0.6052, 0.8961], ["N", 0.6181, 0.0996, 0.6689], ["N", 0.3964, 0.7642, 0.8441], ["N", 0.33, 0.0737, 0.5628], ["Si", 0.5673, 0.4599, 0.7883], ["Si", 0.0618, 0.0885, 0.926], ["Si", 0.6409, 0.4711, 0.5221], ["N", 0.5768, 0.0003, 0.5843], ["N", 0.6207, 0.4648, 0.7378], ["N", 0.3106, 0.0511, 0.7145], ["N", 0.3693, 0.4733, 0.7034], ["Si", 0.8664, 0.6484, 0.8847], ["N", 0.0517, 0.8619, 0.6761], ["N", 0.1459, 0.8496, 0.8441], ["N", 0.8351, 0.2887, 0.6742], ["N", 0.5834, 0.4287, 0.5692], ["N", 0.9737, 0.5007, 0.7689], ["N", 0.0657, 0.624, 0.7077], ["Si", 0.327, 0.2977, 0.7957], ["Si", 0.284, 0.0487, 0.7648], ["N", 0.172, 0.2989, 0.4702], ["N", 0.5876, 0.8783, 0.6635], ["N", 0.6736, 0.0112, 0.968], ["N", 0.1316, 0.5545, 0.4658], ["Si", 0.5413, 0.2817, 0.5761], ["N", 0.9159, 0.3195, 0.4456], ["N", 0.1633, 0.6757, 0.6283], ["Si", 0.2379, 0.4782, 0.559], ["N", 0.3172, 0.7381, 0.9227], ["N", 0.2159, 0.3882, 0.7699], ["N", 0.727, 0.3483, 0.5072], ["Si", 0.4287, 0.5912, 0.5039], ["N", 0.9899, 0.3546, 0.8352], ["N", 0.9311, 0.2799, 0.5983], ["N", 0.4276, 0.4063, 0.78], ["Si", 0.8191, 0.6296, 0.6352], ["Si", 0.4018, 0.6988, 0.5815], ["N", 0.8234, 0.8508, 0.963], ["Si", 0.3102, 0.9403, 0.6845], ["Si", 0.1121, 0.494, 0.6826], ["N", 0.0341, 0.4705, 0.6368], ["Si", 0.7317, 0.6674, 0.8056], ["N", 0.8246, 0.9494, 0.6967], ["Si", 0.7071, 0.3334, 0.8472], ["N", 0.7396, 0.9761, 0.8868], ["Si", 0.0489, 0.2695, 0.5643], ["Si", 0.9573, 0.9833, 0.6752], ["Si", 0.7674, 0.8365, 0.8691], ["Si", 0.902, 0.4759, 0.8148], ["N", 0.8026, 0.4848, 0.6159], ["N", 0.0586, 0.1215, 0.5601], ["Si", 0.5699, 0.7276, 0.6514], ["N", 0.7452, 0.8413, 0.5458], ["Si", 0.6776, 0.1995, 0.5056], ["Si", 0.9559, 0.0872, 0.521], ["N", 0.1951, 0.3228, 0.571], ["N", 0.9695, 0.2475, 0.7632], ["N", 0.4201, 0.2684, 0.6025], ["N", 0.7883, 0.6536, 0.7564], ["N", 0.8295, 0.5962, 0.6874], ["N", 0.428, 0.3708, 0.8998], ["N", 0.9447, 0.7075, 0.5142], ["Si", 0.2306, 0.2748, 0.9493], ["N", 0.3785, 0.1513, 0.7874], ["Si", 0.7998, 0.9929, 0.9382], ["N", 0.3065, 0.8852, 0.9788], ["N", 0.1333, 0.9574, 0.9164], ["N", 0.0953, 0.544, 0.5553], ["N", 0.7881, 0.381, 0.8042], ["Si", 0.2919, 0.3983, 0.8785], ["N", 0.3233, 0.3455, 0.9829], ["N", 0.3722, 0.9657, 0.6366], ["N", 0.3476, 0.8317, 0.562], ["N", 0.1059, 0.1924, 0.963], ["Si", 0.8771, 0.2586, 0.8105], ["Si", 0.9556, 0.2529, 0.7057], ["N", 0.1748, 0.3764, 0.91], ["N", 0.2847, 0.8949, 0.7846], ["Si", 0.677, 0.2446, 0.661], ["N", 0.3259, 0.5649, 0.5893], ["Si", 0.4878, 0.4767, 0.8717], ["N", 0.5978, 0.3837, 0.6593], ["N", 0.9569, 0.9458, 0.5401], ["N", 0.5717, 0.0082, 0.8208], ["Si", 0.0536, 0.5897, 0.6043], ["N", 0.6637, 0.1391, 0.4599], ["Si", 0.3005, 0.6161, 0.6388], ["Si", 0.2108, 0.8365, 0.9424], ["N", 0.5364, 0.1584, 0.8717], ["Si", 0.5293, 0.9965, 0.6358], ["Si", 0.683, 0.3657, 0.9424], ["N", 0.1359, 0.0476, 0.7794], ["N", 0.7594, 0.1872, 0.8358], ["N", 0.6667, 0.9524, 0.746], ["N", 0.9764, 0.2909, 0.519], ["Si", 0.291, 0.9442, 0.5906], ["Si", 0.9048, 0.3855, 0.6349], ["Si", 0.0306, 0.9905, 0.5828], ["Si", 0.8831, 0.8441, 0.5132], ["N", 0.0066, 0.0986, 0.4732], ["N", 0.3246, 0.1778, 0.9209], ["N", 0.9481, 0.6977, 0.6144], ["N", 0.7512, 0.3616, 0.8952], ["Si", 0.814, 0.9577, 0.749], ["N", 0.5803, 0.4038, 0.8371], ["N", 0.5133, 0.6991, 0.5444], ["Si", 0.8706, 0.3693, 0.493], ["N", 0.8402, 0.5991, 0.8345], ["Si", 0.2416, 0.4349, 0.4717], ["Si", 0.0117, 0.0944, 0.7576], ["N", 0.9145, 0.0883, 0.9407], ["N", 0.6816, 0.6919, 0.6147], ["Si", 0.3481, 0.7865, 0.7518], ["N", 0.8993, 0.0248, 0.7801], ["Si", 0.0552, 0.8405, 0.89], ["N", 0.3461, 0.6408, 0.7689], ["Si", 0.3067, 0.2194, 0.5782], ["Si", 0.6656, 0.0791, 0.8567], ["Si", 0.4707, 0.2331, 0.9125], ["N", 0.9315, 0.9967, 0.623], ["Si", 0.0351, 0.2457, 0.4706], ["N", 0.485, 0.9587, 0.5023], ["N", 0.2811, 0.2778, 0.8444], ["Si", 0.1118, 0.7714, 0.7149], ["N", 0.315, 0.4889, 0.5153], ["Si", 0.3778, 0.6638, 0.884], ["N", 0.5477, 0.1908, 0.5341], ["N", 0.6642, 0.5162, 0.9544], ["Si", 0.7288, 0.9776, 0.5694], ["N", 0.2722, 0.803, 0.7053], ["Si", 0.4268, 0.8232, 0.516], ["Si", 0.3279, 0.4923, 0.7554], ["N", 0.5839, 0.6246, 0.6887], ["N", 0.9256, 0.5464, 0.9135], ["N", 0.0556, 0.8077, 0.7595], ["Si", 0.4814, 0.0536, 0.5441], ["Si", 0.6021, 0.895, 0.7892], ["Si", 0.4606, 0.6922, 0.8025], ["N", 0.0947, 0.1634, 0.8801], ["Si", 0.6734, 0.8572, 0.9771], ["N", 0.5755, 0.7587, 0.9581], ["N", 0.5427, 0.5121, 0.485], ["Si", 0.8194, 0.6324, 0.4938], ["N", 0.71, 0.8155, 0.8176], ["Si", 0.6673, 0.4224, 0.6131], ["Si", 0.1245, 0.8918, 0.7933], ["N", 0.5703, 0.2652, 0.9516], ["N", 0.1434, 0.9094, 0.6011], ["Si", 0.9258, 0.6056, 0.7329], ["N", 0.9177, 0.7989, 0.8741], ["N", 0.8631, 0.8879, 0.4645], ["N", 0.4916, 0.8091, 0.7688], ["N", 0.3273, 0.0246, 0.8544], ["Si", 0.0667, 0.3818, 0.7606], ["Si", 0.2484, 0.1472, 0.875], ["N", 0.3691, 0.7192, 0.4838], ["N", 0.0588, 0.3677, 0.7066], ["N", 0.3503, 0.4039, 0.4391], ["N", 0.8315, 0.3526, 0.9671], ["N", 0.078, 0.7593, 0.9367], ["N", 0.2721, 0.5153, 0.6759], ["Si", 0.6704, 0.7101, 0.5608], ["Si", 0.7039, 0.5883, 0.7191], ["Si", 0.8882, 0.4054, 0.9183], ["Si", 0.6271, 0.6435, 0.9277], ["Si", 0.2976, 0.8807, 0.8401], ["Si", 0.0369, 0.5883, 0.5079], ["N", 0.8177, 0.0409, 0.609], ["N", 0.6874, 0.259, 0.6063], ["N", 0.0031, 0.1072, 0.7031], ["N", 0.5858, 0.6089, 0.8029], ["N", 0.7297, 0.7086, 0.8957], ["Si", 0.4507, 0.0921, 0.8325], ["N", 0.4286, 0.7048, 0.633], ["Si", 0.0702, 0.7937, 0.6303], ["N", 0.3409, 0.5309, 0.8577], ["Si", 0.8149, 0.1849, 0.5885], ["Si", 0.0494, 0.314, 0.8852], ["N", 0.7276, 0.5933, 0.534]]}, "definitions": "The barrier for holes is the channel's valence edge less the insulator's, and that for electrons is the insulator's conduction edge less the channel's. By our own rule, the glass's valence edge passes over one filled level for every 20 anions, which in oxides usually puts it 0.2 to 0.7 eV under the highest, and with nitrogen can put it further. Its conduction edge passes over up to as many empty levels that are spread over fewer than ten atoms.", "notes_on_the_results": {"why_null": "Most of this design's stacks have no gap, so charge can cross their interfaces and pin the line-up. The mean barriers are left null, as are those of each stack with no gap."}, "run_times": ["r²SCAN and HSE06 on the channel's crystal in our DFT code (8 atoms): 41 s on 16 vCPUs (AMD EPYC).", "melt, quench and vibrations of the glass with PET-MAD, 6 runs (133 atoms): 1,193 to 2,616 s each on 4 vCPUs (AMD EPYC, Intel Xeon).", "r²SCAN relaxation of the glass in our DFT code, 4 runs (133 atoms): 79 to 290 s each on 16 vCPUs (AMD EPYC, Intel Xeon).", "levels of the glass in our DFT code, once with HSE06 and twice with dielectric-dependent PBE0, 4 runs (133 atoms): 159 to 554 s each on 16 vCPUs (AMD EPYC).", "r²SCAN relaxation of the glass in our DFT code, with no result, 2 runs: 426 to 489 s each on 16 vCPUs (AMD EPYC, Intel Xeon).", "melt and quench of the insulator on the channel with PET-MAD, 10 runs (271 atoms): 537 to 2,436 s each on 16 vCPUs (AMD EPYC, Intel Xeon).", "r²SCAN relaxation of the stack in our DFT code, 10 runs (271 atoms): 208 to 810 s each on 16 vCPUs (Intel Xeon)."]}